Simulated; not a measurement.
{"formula": "K2TiSb2Se6", "space_group": "C2/m", "property": "Bader charges", "method": {"name": "r²SCAN+rVV10, with Bader's analysis of the density", "program": "our DFT code", "known_error": "In our tests on over 100 crystals, our DFT code's and VASP's mean charges of an element differed by 0.01 e in the median, and by about 0.3 e at most, in perchlorates, where our DFT code's match a calculation with all the electrons."}, "notes": ["A Bader charge is not an oxidation state: in a salt it's usually smaller, and in an alloy it also counts how the atoms share the space.", "Our own script averages the atoms' charges, and gives any maximum of the density on a bond between two like atoms of a non-metal or metalloid to those atoms.", "The values leave out spin–orbit coupling.", "The remaining notes are on the crystal's structure and ground state.", "Without spin–orbit coupling, a narrow gap in r²SCAN+rVV10 of a compound of Sb, Te, Hg or Tl can be too wide as well as too narrow."], "values": {"mean_charges_e": {"K": 0.81, "Ti": 1.74, "Sb": 1.09, "Se": -0.92}, "mean_basin_volumes_Å3": {"K": 22.2, "Ti": 10.1, "Sb": 21.5, "Se": 35.4}}, "structure": {"cell": {"a": 6.958, "b": 11.932, "c": 8.023, "beta": 108.03}, "sites": [["K", "4g", 0, 0.1742, 0], ["Ti", "2c", 0, 0, 0.5], ["Sb", "4h", 0, 0.3311, 0.5], ["Se", "4i", 0.2349, 0, 0.3053], ["Se", "8j", 0.2256, 0.1526, 0.6979]], "relaxed_in": "r²SCAN+rVV10", "starting_structure": "a calculated one from the Alexandria database"}, "ground_state": {"method": "r²SCAN+rVV10", "program": "our DFT code", "energy_above_hull_meV_per_atom": 15, "magnetic_order": "none"}, "notes_on_the_results": {"notes": ["The basins leave out 2% of the cell, where the density is under 0.001 electrons per bohr³."]}, "run_times": {"this_property": ["Our DFT code, r²SCAN+rVV10 single point with Bader charges (11 atoms, 135 k-points): 12 s on 16 vCPUs (AMD EPYC)."]}}